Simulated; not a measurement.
{"formula": "ScOs2", "space_group": "P6_3/mmc", "property": "relaxed structure and ground state", "method": {"name": "vdW-DF2", "program": "VASP 6.6.1", "in_general": "The crystal is relaxed with density functional theory in VASP, a plane-wave PAW code, using vdW-DF2, a nonlocal van der Waals functional, with spin. DFT starts from a learned potential's guess (PET-MAD or PET-OMat) where that lies near the starting structure, and from the starting structure too where the guess goes far. A few collinear magnetic orders are tried wherever a moment survives, and the relaxation keeps the starting symmetry unless such an order lowers it. All this is at 0 K, for perfectly ordered crystals, without zero-point energy, spin–orbit coupling or a Hubbard U. VASP gives the energies, forces and stresses, and our own optimiser moves the atoms and the cell, with the stress corrected for the finite cutoff."}, "structure": {"cell": {"a": 5.328, "c": 8.708}, "sites": [["Sc", "4f", "1/3", "2/3", 0.0677], ["Os", "2a", 0, 0, 0], ["Os", "6h", 0.8261, 0.6522, 0.25]], "relaxed_in": "vdW-DF2", "starting_structure": "a calculated one from the Materials Project", "before_relaxation": {"space_group": "P6_3/mmc", "cell": {"a": 5.177, "c": 8.597}, "sites": [["Sc", "4f", "1/3", "2/3", 0.067], ["Os", "2a", 0, 0, 0], ["Os", "6h", 0.8272, 0.6544, 0.25]]}}, "values": {"volume_Å3_per_atom": 17.84, "density_g_per_cm3": 13.2, "formation_energy_eV_per_atom": -0.47, "band_gap_eV": 0.0, "magnetic_order": "none"}, "notes_on_the_results": {"notes": ["Relaxed ScOs₂: space group P6_3/mmc, 12 atoms in the primitive cell, 17.84 Å³ per atom, 13.20 g/cm³", "Neighbours: Sc has 12 Os (6 at 3.10 and 6 at 3.13 Å) and 4 Sc (1 at 3.18 and 3 at 3.29 Å). Os1 has 6 Os at 2.70 Å and 6 Sc at 3.13 Å [icosahedron]. Os2 has 6 Os (2 at 2.55, 2 at 2.70 and 2 at 2.78 Å) and 6 Sc (4 at 3.10 and 2 at 3.13 Å) [icosahedron].", "Formation energy: −0.470 eV per atom, from hcp Sc (space group P6_3/mmc) and hcp Os (space group P6_3/mmc).", "Magnetism: no moments. No lower state came from starting with parallel or opposed spins.", "Band gap (vdW-DF2): none, so it is a metal. The density of states at the Fermi level, averaged over about 0.1 eV, is 1.09 per eV per atom."]}, "run_times": {"this_calculation": ["VASP, vdW-DF2 single point, 10 runs (12 atoms): from 84 s (144 k-points, light settings) to 5.5 min (144 k-points, spin-polarised, light settings) on 16 vCPUs, summing to 31 min.", "The learned potential PET-OMat, finite-difference Hessian to precondition DFT's relaxation, 2 runs (12 atoms): 9 to 12 s each on 4 vCPUs (AMD EPYC).", "VASP, vdW-DF2 relaxation, 2 runs (12 atoms, 4 steps): 6.5 min (320 k-points) and 6.6 min (144 k-points) on 16 vCPUs (Intel Xeon).", "VASP, vdW-DF2 single point with band energies (12 atoms, 320 k-points, bands at 64 k-points): 4.2 min on 16 vCPUs (Intel Xeon).", "Together these used 13 vCPU-hours."]}}